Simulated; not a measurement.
{"formula": "C12H16MgO8", "space_group": "P2_1/c", "property": "refractive index and optical absorption", "method": {"name": "r²SCAN+rVV10 by independent particles, moved to HSE06's gap, without excitons, local fields, phonons or spin–orbit coupling", "program": "dft", "known_error": "In our tests on 54 crystals with direct gaps over 1.2 eV, it missed the refractive index measured below the gap by 3% on average, while Abbe numbers were about a quarter too high, and absorption near the edge was often only half the measured."}, "notes": ["Local fields, which are strong in a molecule or a molecular ion, would lower the index most along its bonds, and can halve the birefringence, though they hardly changed a carbonate's.", "Coordinates of k are in the reciprocal axes of the conventional cell.", "The remaining notes are on the crystal's structure and ground state.", "The gap in r²SCAN+rVV10 is typically 20 to 30% too narrow, by our tests."], "caution": "The crystal's structure or ground state is in some doubt; see the notes after the results.", "structure": {"cell": {"a": 11.954, "b": 7.652, "c": 7.041, "beta": 92.95}, "sites": [["Mg", "2a", 0, 0, 0], ["H", "4e", 0.0917, 0.1775, 0.2608], ["H", "4e", 0.1996, 0.6045, 0.9134], ["H", "4e", 0.2065, 0.1935, 0.5426], ["H", "4e", 0.2345, 0.6973, 0.5334], ["H", "4e", 0.2601, 0.0942, -0.0019], ["H", "4e", 0.2915, 0.1991, 0.221], ["H", "4e", 0.366, 0.6904, 0.818], ["H", "4e", 0.4549, 0.1115, 0.8169], ["C", "4e", 0.1058, 0.648, 0.1567], ["C", "4e", 0.2142, 0.6647, 0.0544], ["C", "4e", 0.228, 0.1802, 0.1059], ["C", "4e", 0.3979, 0.542, 0.0757], ["C", "4e", 0.4233, 0.6052, 0.8973], ["C", "4e", 0.475, 0.0626, 0.678], ["O", "4e", 0.0257, 0.753, 0.603], ["O", "4e", 0.1017, 0.5348, 0.284], ["O", "4e", 0.1306, 0.0981, 0.1758], ["O", "4e", 0.3004, 0.5767, 0.1618]], "relaxed_in": "r²SCAN+rVV10", "starting_structure": "a measured one from the Crystallography Open Database"}, "values": {"refractive_index_at_long_wavelengths": 1.65, "electronic_permittivity": 2.73, "refractive_index_at_589_nm": 1.68, "refractive_index_at_589_nm_by_polarisation": {"along b": 1.62, "at 32° from c": 1.66, "at 29° from a": 1.76}, "birefringence_at_long_wavelengths": 0.134, "birefringence_at_589_nm": 0.148, "abbe_number": 32, "onset_of_direct_absorption_at_1_per_μm_eV": 4.66, "onset_above_band_gap_eV": 0.04, "onset_of_direct_absorption_at_10_per_μm_eV": 4.66, "direct_absorption_at_589_nm_per_μm": 0, "efficiency_of_an_ideal_solar_cell_0.5_μm_thick_by_direct_absorption_percent": 0.0}, "ground_state": {"method": "r²SCAN+rVV10", "program": "dft", "energy_above_hull_meV_per_atom": 192, "magnetic_order": "none"}, "notes_on_the_results": {"notes": ["Every transition is moved up by 0.87 eV, which makes the least direct gap 4.66 eV, as in HSE06. The band gap in HSE06 is 4.62 eV, and without phonons nothing is absorbed between the two.", "The transition across r²SCAN+rVV10's least direct gap, at the zone-boundary point k = (0, 0.5, 0.5), is weak: its Kane energy 2|p|²/m is 0.68 eV, as a mean over polarisations. Several states lie at each end, and the Kane energy is summed over those at one end. The first transition at that point whose mean Kane energy is 1 eV or more lies 0.99 eV higher. But absorption is strong just above that gap, so the transition across the least direct gap doesn't describe the edge.", "Up to 12 eV, the mean ε₂, smoothed by 0.1 eV, has 6 peaks, of which the lowest in energy and the most prominent are 2.0 at 4.7 eV, 3.2 at 5.7 eV, 2.4 at 6.1 eV and 2.3 at 7.0 eV.", "The onsets share the error of HSE06's gap. In our tests on crystals other than halides to which it gave 4 to 6 eV, HSE06 missed 14 measured band gaps by 0.4 eV on average, nearly always too narrow, and 28 edges of absorption by as much, either way.", "The remaining notes are on the crystal's structure and ground state.", "Its volume ends 6% smaller than in the measured structure from which it began."]}, "run_times": {"this_property": ["HSE06 single point with band energies (74 atoms, 12 k-points, bands at 8 k-points): 41 s on 16 vCPUs (AMD EPYC).", "r²SCAN+rVV10 single point with independent-particle optics (74 atoms, 36 k-points, 18-point k-mesh for the optics, 287 bands, k·p interpolation between the k-points): 45 s on 16 vCPUs (AMD EPYC).", "r²SCAN+rVV10 single point with independent-particle optics (74 atoms, 36 k-points, 1 k-point for the optics, 107 empty bands): 31 s on 16 vCPUs (AMD EPYC).", "Together these used 31 vCPU-minutes."]}}